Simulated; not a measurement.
{"formula": "Ti4WC5", "space_group": "R-3m", "property": "optical response and colour of a metal", "method": {"name": "r²SCAN", "program": "dft", "known_error": "In our tests on 21 metals, its reflectance near 633 nm missed the measured one by 4 percentage points in the median, but by 19 to 28 in copper, TiN and AuAl₂, and in an earlier test by 38 in VN."}, "notes": ["The spectrum is that of independent particles, without local fields or spin–orbit coupling. The free electrons' damping isn't calculated, but taken as 0.1 eV. The transitions between bands are smeared by 0.1 eV, and their lifetimes, which would smooth peaks and dips, are left out.", "A reflectance is a flat surface's at normal incidence, and the colour is that of its mirror reflection in daylight. They and ε are means over polarisations. The film is free-standing and has that mean ε, and the sunlight is AM1.5G. The sphere is far smaller than the wavelength, and a value for a range is a mean over photon energy. The dip is the lowest clear local minimum from 390 to 750 nm, and its place is only rough.", "The lowest plasmon is taken as the first energy at which ε₁ rises through zero with an ε₂ under 2, or under 5 if that zero is sharp. The strongest peak of energy loss can lie far higher. Over 8 eV ε₁ often grazes zero, so the plasmon can be many eV wide, and another zero could have counted. Its energy hasn't been tested against measurement."], "values": {"unscreened_plasma_energy_of_free_electrons_eV": 3.99, "least_unscreened_plasma_energy_over_polarisations_eV": 3.81, "polarisation_of_plasmon_and_onset": "none, as they are those of the mean ε", "lowest_plasmon_eV": 12.5, "interband_onset_eV": null, "reflectance_percent": {"450 nm": 45, "550 nm": 43, "633 nm": 40, "650 nm": 40}, "permittivity_at_633_nm": {"ε1": 6.6, "ε2": 12}, "dip_in_reflectance": {"wavelength_nm": 630, "reflectance_percent": 40}, "interband_ε2": {"0.5 eV": 42, "0.75 eV": 74, "1 eV": 32, "1.25 eV": 21, "1.5 eV": 15, "2 eV": 12, "3 eV": 19, "5 eV": 11}, "colour_CIELAB": {"L*": 71, "a*": -1, "b*": -4, "C*": 4}, "sunlight_absorbed_by_an_opaque_piece_percent": 48, "daylight_through_a_10_nm_film_percent": 31, "width_of_hyperbolic_range_eV": 0.0, "absorption_of_a_small_sphere_in_water_um2_per_um3": {"400 to 700 nm": 10, "700 to 1350 nm": 7.5}, "mean_interband_ε2_from_800_to_2500_nm": 38}, "structure": {"cell": {"a": 3.058, "c": 37.647}, "sites": [["Ti", "6c", 0, 0, 0.1997], ["Ti", "6c", 0, 0, 0.4007], ["W", "3a", 0, 0, 0], ["C", "3b", 0, 0, 0.5], ["C", "6c", 0, 0, 0.0999], ["C", "6c", 0, 0, 0.3]], "relaxed_in": "r²SCAN", "starting_structure": "a calculated one from the Materials Project"}, "ground_state": {"method": "r²SCAN", "program": "dft", "energy_above_hull_meV_per_atom": 48, "magnetic_order": "none"}, "notes_on_the_results": {"notes": ["The free electrons' plasma energy is 3.99 eV (4.1 across c and 3.8 along c). The mean ε₁ first rises through zero at 0.47 eV, but with an ε₂ of 52 that is too damped to count as a plasmon. The lowest zero that is sharp, or has little loss, is the plasmon at 12.50 eV.", "Up to 8 eV, the mean ε₂ of the transitions between bands has local peaks of 73 at 0.7 eV and 21 at 3.2 eV. It is already over 1 at 0.3 eV, the lowest energy that is looked at, so no onset is given. A clear window, in which it stays under 1 just above the plasmon, is looked for only where the plasmon lies under 5 eV.", "At 633 nm, depending on the polarisation, it reflects 41% across c and 36% along c, a contrast of 5 points.", "Between 0.5 and 5 eV, a small sphere of it in water absorbs with its most prominent peak at 1.64 eV, where its cross-section for each volume is 12 μm² per μm³ and ε is 2.4 + 9.5i for the polarisation that absorbs most. By 5 eV that cross-section has risen further, to 39. The sphere's plasmon needs ε₁ near −3.5 and a small ε₂.", "From 3.40 eV to 3.61 eV, ε₁ is negative for one polarisation and positive for another, and that is the widest of several such stretches. But to count as hyperbolic it has to be larger in size than ε₂ in both, and no such range is 0.05 eV wide. Within that stretch it comes nearest at 3.48 eV, where ε is −0.75 + 17i across c and 1.0 + 15i along c."]}, "run_times": {"this_property": ["r²SCAN single point with independent-particle optics (10 atoms, 675 k-points, 60 empty bands, k·p interpolation between the k-points): 15 min on 4 vCPUs (Intel Xeon Platinum 8488C)."]}}